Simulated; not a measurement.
{"formula": "SrMg3Pt2", "space_group": "C2/m", "property": "electric field gradients and quadrupole couplings", "method": {"name": "r²SCAN", "program": "dft", "known_error": "These runs use's own PAW data, which differ from the ground state's."}, "notes": ["The gradients are for atoms at rest. Vzz is the tensor's principal value of largest size. A coupling is the size of eQVzz/h, for the isotope's tabulated quadrupole moment Q (Stone, IAEA, INDC(NDS)-0833, 2021). A site's number counts its element's sites in the structure's order.", "Spin–orbit coupling is left out, which can move the gradients at and beside Pt. In our tests it moved some heavy elements' by next to nothing, and Bi's in Bi₂Se₃ by over half."], "caution": "Some of these results are doubtful; see the notes after them.", "structure": {"cell": {"a": 16.245, "b": 4.317, "c": 8.529, "beta": 116.99}, "sites": [["Sr", "4i", 0.1486, 0, 0.0753], ["Mg", "4i", 0.0357, 0, 0.3586], ["Mg", "4i", 0.3197, 0, 0.5537], ["Mg", "4i", 0.3973, 0, 0.3006], ["Pt", "4i", 0.1861, 0, 0.66], ["Pt", "4i", 0.4861, 0, 0.8358]], "relaxed_in": "r²SCAN", "starting_structure": "a calculated one from the Alexandria database"}, "values": {"sites": {"Sr": {"Vzz_1e21_V_per_m2": 3.44, "asymmetry": 0.58, "isotope": "87Sr", "quadrupole_coupling_size_MHz": 25.4, "highest_NQR_line_MHz": 4.11}, "Mg1": {"Vzz_1e21_V_per_m2": 1.59, "asymmetry": 0.3, "isotope": "25Mg", "quadrupole_coupling_size_MHz": 7.63, "highest_NQR_line_MHz": 2.25}, "Mg2": {"Vzz_1e21_V_per_m2": -0.69, "asymmetry": 0.37, "isotope": "25Mg", "quadrupole_coupling_size_MHz": 3.32, "highest_NQR_line_MHz": 0.972}, "Mg3": {"Vzz_1e21_V_per_m2": 2.7, "asymmetry": 0.41, "isotope": "25Mg", "quadrupole_coupling_size_MHz": 13.0, "highest_NQR_line_MHz": 3.78}, "Pt1": {"Vzz_1e21_V_per_m2": -8.88, "asymmetry": 0.92, "Vzz_axis": "towards a neighbouring Mg"}, "Pt2": {"Vzz_1e21_V_per_m2": -17.5, "asymmetry": 0.16, "Vzz_axis": "along c (towards a neighbouring Pt)"}}}, "ground_state": {"method": "r²SCAN", "program": "dft", "energy_above_hull_meV_per_atom": 41, "magnetic_order": "none"}, "notes_on_the_results": {"notes": ["At Pt1, a coarser mesh of k-points changes the gradient by 5%.", "By Löwdin's projections in the DFT code, Pt1's d orbitals hold 9.48 electrons, and dxy + dx²−y² − (dxz + dyz)/2 − dz² is 0.00, with z along the axis of Vzz; Pt2's d orbitals hold 9.39 electrons, and dxy + dx²−y² − (dxz + dyz)/2 − dz² is +0.06, with z along the axis of Vzz. These counts move charge from anions to cations, so they compare only between sites with like neighbours, and to about 0.03 electron. A positive imbalance makes Vzz more positive, but uneven p orbitals, which aren't counted, often outweigh it.", "The gradient at Pt1 and Pt2 is what is left of large parts that cancel.", "At Sr, Mg1, Mg2 and Mg3, a coarser mesh of k-points may change the gradient by up to a quarter, or by 0.04 × 10²¹ V/m² where it is small.", "We haven't compared a gradient at Pt1 and Pt2 with measurement, so the known error doesn't cover it.", "Where the asymmetry is near 1, Vzz's sign and axis say little."]}, "run_times": {"this_property": ["r²SCAN single point with electric field gradients (12 atoms, 768 k-points): 3.3 min on 4 vCPUs (Intel Xeon).", "r²SCAN single point with electric field gradients on a coarser k-mesh as a check (12 atoms, 384 k-points): 91 s on 4 vCPUs (Intel Xeon).", "r²SCAN single point (12 atoms, 384 k-points): 26 s on 16 vCPUs (Intel Xeon).", "Together these used 26 vCPU-minutes."]}}